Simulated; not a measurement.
{"formula": "PbB4O7", "space_group": "Pmn2_1", "property": "electric field gradients and quadrupole couplings", "method": {"name": "r²SCAN", "program": "dft", "known_error": "In our tests on 74 crystals, 83 quadrupole couplings of various elements lay typically 10% from the measured ones, and within 25% four times in five, though small ones can be far off."}, "notes": ["The gradients are for atoms at rest. Vzz is the tensor's principal value of largest size. A coupling is the size of eQVzz/h, for the isotope's tabulated quadrupole moment Q (Stone, IAEA, INDC(NDS)-0833, 2021). A site's number counts its element's sites in the structure's order.", "Spin–orbit coupling is left out, which can move the gradients at and beside Pb. In our tests it moved some heavy elements' by next to nothing, and Bi's in Bi₂Se₃ by over half.", "We haven't compared a gradient at Pb with measurement, so the known error doesn't cover it.", "The remaining notes are on the crystal's structure and ground state.", "The gap in r²SCAN is typically 20 to 30% too narrow, by our tests.", "With spin–orbit coupling a gap in r²SCAN is usually too narrow, so it needn't be nearer the real one than the gap without."], "caution": "Some of these results are doubtful; see the notes after them.", "structure": {"cell": {"a": 10.858, "b": 4.46, "c": 4.249}, "sites": [["Pb", "2a", 0, 0.1962, 0], ["B", "4b", 0.1221, 0.6741, 0.4926], ["B", "4b", 0.2485, 0.8233, 0.9653], ["O", "2a", 0, 0.7641, 0.3852], ["O", "4b", 0.1367, 0.7304, 0.8245], ["O", "4b", 0.1446, 0.3609, 0.419], ["O", "4b", 0.2194, 0.872, 0.3197]], "relaxed_in": "r²SCAN", "starting_structure": "a measured one from the Crystallography Open Database"}, "values": {"sites": {"Pb": {"Vzz_1e21_V_per_m2": -7.84, "asymmetry": 0.76}, "B1": {"Vzz_1e21_V_per_m2": 0.85, "asymmetry": 0.11, "Vzz_axis": "towards a neighbouring O", "isotope": "11B", "quadrupole_coupling_size_MHz": 0.833, "highest_NQR_line_MHz": 0.417}, "B2": {"Vzz_1e21_V_per_m2": -0.9, "asymmetry": 0.81, "Vzz_axis": "at 26° to its shortest bond (to O)", "isotope": "11B", "quadrupole_coupling_size_MHz": 0.885, "highest_NQR_line_MHz": 0.489}, "O1": {"Vzz_1e21_V_per_m2": 10.3, "asymmetry": 0.81, "isotope": "17O", "quadrupole_coupling_size_MHz": 6.36, "highest_NQR_line_MHz": 1.74}, "O2": {"Vzz_1e21_V_per_m2": 9.3, "asymmetry": 0.46, "isotope": "17O", "quadrupole_coupling_size_MHz": 5.76, "highest_NQR_line_MHz": 1.66}, "O3": {"Vzz_1e21_V_per_m2": 9.32, "asymmetry": 0.65, "isotope": "17O", "quadrupole_coupling_size_MHz": 5.77, "highest_NQR_line_MHz": 1.62}, "O4": {"Vzz_1e21_V_per_m2": -12.1, "asymmetry": 0.14, "isotope": "17O", "quadrupole_coupling_size_MHz": 7.51, "highest_NQR_line_MHz": 2.24}}}, "ground_state": {"method": "r²SCAN", "program": "dft", "energy_above_hull_meV_per_atom": 0, "magnetic_order": "none"}, "notes_on_the_results": {"notes": ["By Löwdin's projections, B1's p orbital along the axis of Vzz holds 0.57 electrons, and the two across it 0.60 each on average; B2's p orbital along the axis of Vzz holds 0.62 electrons, and the two across it 0.57 each on average. These counts move charge from anions to cations, so they compare only between sites with like neighbours, and to about 0.03 electron. In our tests an imbalance of under 0.2 electron followed the gradient poorly.", "Where the asymmetry is near 1, Vzz's sign and axis say little."]}, "run_times": {"this_property": ["r²SCAN single point with electric field gradients (24 atoms, 196 k-points): 24 s on 4 vCPUs (AMD EPYC).", "r²SCAN single point (24 atoms, 196 k-points): 37 s on 4 vCPUs (AMD EPYC).", "Together these used 4.1 vCPU-minutes."]}}